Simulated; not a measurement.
{"formula": "SrYPt2Zn2", "space_group": "P-3m1", "property": "plasma frequency and Fermi velocity", "method": {"name": "r²SCAN", "program": "The DFT code and BoltzTraP2 26.3.1", "known_error": "In our tests on 28 metals, its plasma frequencies missed the measured ones by 13% in the median and were mostly too high, most of all in the magnets Fe and FeSn, at 1.7 and 2.6 times the measured."}, "notes": ["BoltzTraP2 interpolated the bands from 493 irreducible k-points. The sums over the Fermi surface are at 300 K, without spin–orbit coupling. The plasma frequency is Drude's, unscreened. All electrons are taken to have one mean free path λ, which isn't calculated. Correlations that make electrons heavier are left out."], "structure": {"cell": {"a": 4.39, "c": 7.838}, "sites": [["Sr", "1a", 0, 0, 0], ["Y", "1b", 0, 0, 0.5], ["Pt", "2d", "1/3", "2/3", 0.2905], ["Zn", "2d", "1/3", "2/3", 0.7194]], "relaxed_in": "r²SCAN", "starting_structure": "a calculated one from the Alexandria database"}, "values": {"plasma_frequency_eV": 4.66, "rms_fermi_velocity_1e5_m_per_s": 5.03, "resistivity_times_mean_free_path_1e-16_ohm_m2": 13.2, "lowest_plasma_frequency_eV": 3.07, "highest_plasma_frequency_eV": 5.28, "resistivity_times_mean_free_path_along_best_axis_1e-16_ohm_m2": 11.0, "resistivity_times_mean_free_path_along_worst_axis_1e-16_ohm_m2": 22.4}, "ground_state": {"method": "r²SCAN", "program": "dft", "energy_above_hull_meV_per_atom": 21, "magnetic_order": "none"}, "notes_on_the_results": {"notes": ["The plasma frequency is 5.28 eV in the ab plane and 3.07 along c, with a root mean square of 4.66. On their own k-mesh, these sums have 0.72 states per eV and atom at the Fermi level.", "The resistivity times λ is 11.0 × 10⁻¹⁶ Ω m² in the ab plane and 22.4 along c, with a harmonic mean of 13.2."]}, "run_times": {"this_property": ["r²SCAN single point with band energies, 2 runs (6 atoms, 375 k-points): 14 s (bands at 76 k-points) and 18 s (bands at 202 k-points) on 4 vCPUs (AMD EPYC).", "r²SCAN single point with band energies, 3 runs (6 atoms, 375 k-points): from 9 s (bands at 320 k-points) to 11 s (bands at 493 k-points) on 16 vCPUs (AMD EPYC), summing to 29 s.", "BoltzTraP2, band interpolation and Boltzmann transport, 3 runs (6 atoms, 5 bands): from 7 s (76 irreducible k-points) to 10 s (493 irreducible k-points) on 4 vCPUs (Intel Xeon), summing to 25 s.", "Together these used 12 vCPU-minutes."]}}